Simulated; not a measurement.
{"formula": "CaRh2Al2", "space_group": "P4/nmm", "property": "electric field gradients and quadrupole couplings", "method": {"name": "r²SCAN", "program": "dft", "known_error": "In our tests on 74 crystals, 83 quadrupole couplings of various elements lay typically 10% from the measured ones, and within 25% four times in five, though small ones can be far off."}, "notes": ["The gradients are for atoms at rest. Vzz is the tensor's principal value of largest size. A coupling is the size of eQVzz/h, for the isotope's tabulated quadrupole moment Q (Stone, IAEA, INDC(NDS)-0833, 2021). A site's number counts its element's sites in the structure's order."], "caution": "Some of these results are doubtful; see the notes after them.", "values": {"sites": {"Ca": {"Vzz_1e21_V_per_m2": -0.13, "asymmetry": 0.0, "isotope": "43Ca", "quadrupole_coupling_size_MHz": 0.123, "highest_NQR_line_MHz": 0.026}, "Rh1": {"Vzz_1e21_V_per_m2": 9.67, "asymmetry": 0.0}, "Rh2": {"Vzz_1e21_V_per_m2": -0.24, "asymmetry": 0.0}, "Al1": {"Vzz_1e21_V_per_m2": 0.18, "asymmetry": 0.0, "Vzz_axis": "along c", "isotope": "27Al", "quadrupole_coupling_size_MHz": 0.621, "highest_NQR_line_MHz": 0.186}, "Al2": {"Vzz_1e21_V_per_m2": -0.43, "asymmetry": 0.0, "Vzz_axis": "along c (towards a neighbouring Rh)", "isotope": "27Al", "quadrupole_coupling_size_MHz": 1.54, "highest_NQR_line_MHz": 0.461}}}, "structure": {"origin_choice": 2, "cell": {"a": 4.278, "c": 9.831}, "sites": [["Ca", "2c", 0.25, 0.25, 0.2367], ["Rh", "2a", 0.75, 0.25, 0], ["Rh", "2c", 0.25, 0.25, 0.6279], ["Al", "2b", 0.75, 0.25, 0.5], ["Al", "2c", 0.25, 0.25, 0.8811]], "relaxed_in": "r²SCAN", "starting_structure": "a calculated one from the Open Quantum Materials Database"}, "ground_state": {"method": "r²SCAN", "program": "dft", "energy_above_hull_meV_per_atom": 89, "magnetic_order": "none"}, "notes_on_the_results": {"notes": ["By Löwdin's projections, Al1's p orbital along the axis of Vzz holds 0.74 electrons, and the two across it 0.67 each on average; Al2's p orbital along the axis of Vzz holds 0.74 electrons, and the two across it 0.71 each on average. These counts move charge from anions to cations, so they compare only between sites with like neighbours, and to about 0.03 electron. In our tests an imbalance of under 0.2 electron followed the gradient poorly.", "At Ca, Rh1 and Rh2, a coarser mesh of k-points may change the gradient by up to a quarter, or by 0.04 × 10²¹ V/m² where it is small."]}, "run_times": {"this_property": ["r²SCAN single point with electric field gradients (10 atoms, 2,250 k-points): 13 s on 16 vCPUs (AMD EPYC).", "r²SCAN single point with electric field gradients (10 atoms, 1,024 k-points): 19 s on 4 vCPUs (AMD EPYC).", "r²SCAN single point (10 atoms, 486 k-points): 16 s on 4 vCPUs (AMD EPYC).", "Together these used 5.8 vCPU-minutes."]}}